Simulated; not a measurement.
{"formula": "Nb4WMo3", "space_group": "P4/mmm", "property": "surface energy and work function", "of": {"face": "(1 0 0)", "terminations": ["half a plane of Nb, with WMo3 at 1.61 Å beneath it as cut", "half a plane of Nb, with WMo3 at 1.61 Å beneath it as cut"]}, "method": {"name": "r²SCAN on a slab", "program": "dft", "known_error": "In our r²SCAN tests, work functions were 0.2 eV too low on average and up to 0.7 (37 faces of 16 crystals), and five elements' mean surface energies within 21% of measurement; compounds' are untested."}, "notes": ["The surface stress is rough: in our test on one face of a metal, it went from 0.8 to 1.9 N/m with the mesh and the thickness.", "The cut leaves half of one plane on each side, and a face that ends in a whole plane can have very different values.", "The slab's two sides end in the same planes, but their atoms may lie differently, so its energy and stress are their means, and any pair of numbers has one for each.", "The slab is bare and stoichiometric. A learned potential (PET-OMat) chose its cut and starting positions, from which r²SCAN relaxed it, with its middle held. A reconstruction may have been missed, and no other thickness was tried.", "The values leave out spin–orbit coupling."], "values": {"mean_surface_energy_J_per_m2": 3.36, "work_function_eV": [3.52, 3.46], "mean_tensile_surface_stress_averaged_over_directions_N_per_m": 2.1, "outer_atoms_move_out_from_slab_middle_A": [{"Nb": -0.19}, {"Nb": -0.19}]}, "structure": {"cell": {"a": 3.22, "c": 12.898}, "sites": [["Nb", "2g", 0, 0, 0.1258], ["Nb", "2g", 0, 0, 0.3753], ["W", "1c", 0.5, 0.5, 0], ["Mo", "1d", 0.5, 0.5, 0.5], ["Mo", "2h", 0.5, 0.5, 0.2502]], "relaxed_in": "r²SCAN", "starting_structure": "a calculated one from the Alexandria database", "slab": {"atoms": 32, "thickness_A": 12.9, "surface_cell": {"a": 3.22, "b": 12.9, "gamma": 90.0}}}, "ground_state": {"method": "r²SCAN", "program": "dft", "energy_above_hull_meV_per_atom": 9, "magnetic_order": "none"}, "notes_on_the_results": {"notes": ["The cut breaks 28.9 Nb–Mo (2.79 Å), 14.4 Nb–Nb (3.22 Å), 9.6 Nb–W (2.80 Å), 7.2 Mo–Mo (3.22 Å) and 2.4 W–W (3.22 Å) bonds per nm², for the two new faces together.", "Another cut of this face gives 3.39 J/m², as the mean of its two sides.", "Another cut of this face gives 3.37 J/m²."]}, "run_times": {"this_property": ["The learned potential PET-OMat, first guess at the structure, which DFT may not use (8 atoms): 7 s on 4 vCPUs (AMD EPYC).", "The learned potential PET-OMat, screening and relaxations of candidate slabs, 4 runs (at most 112 atoms): from 29 s (1 face) to 4.9 min (15 faces) on 16 vCPUs, summing to 6.5 min.", "r²SCAN relaxation in a fixed cell, 4 runs (cell with vacuum): from 47 s (40 atoms, 24 k-points, 4 steps) to 4.2 min (32 atoms, 36 k-points, 10 steps) on 16 vCPUs (Intel Xeon), summing to 7.3 min.", "r²SCAN relaxation in a fixed cell, 2 runs (8 atoms, 144 k-points, cell with vacuum, 4 steps): 36 to 40 s each on 4 vCPUs (Intel Xeon).", "r²SCAN single point, 4 runs (cell with vacuum): from 26 s to 2.5 min (both of those: 32 atoms, 85 k-points) on 16 vCPUs (Intel Xeon), summing to 5.1 min.", "r²SCAN single point, 5 runs (8 atoms): from 29 s (289 k-points, cell with vacuum) to 86 s (1,740 k-points) on 4 vCPUs (Intel Xeon), summing to 4.3 min.", "Together these used 5.4 vCPU-hours.", "These runs were for 6 cuts of its faces together."]}}